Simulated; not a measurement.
{"material": "amorphous SiO₂/largely crystalline HfO₂ with an oxide layer of 50% Dy and 50% Zr, at 3.6×10¹⁴ cations/cm²", "family": "thinner and thicker dipole layers between amorphous silica and largely crystalline hafnia", "design": {"dopant": "Dy", "codopant": "Zr", "share": 50, "cations": 4}, "added_cations_1e14_per_cm2": {"Dy": 1.81, "Zr": 1.81}, "method": "Learned potentials made this structure. NEP89 quenched the two films, and PET-MAD relaxed them, and then, with every mass set to 25 u, melted the middle of the stack at 5000 K, held it at 3200 K for 4.5 ps, cooled it to 1400 K in 9 ps and then to 100 K, and relaxed it. r²SCAN in our DFT code at 500 eV (PAW, Γ point, dipole correction) then relaxed it for up to 12 steps, towards 0.12 eV/Å. Atoms tagged 0 stayed where the potentials put them, and those tagged 2 moved as one body. The undoped stacks' and crystalline oxides' values were calculated beforehand in our DFT code, with the same PAW files. A threshold shift is the vacuum step of a blank, which is the same stack with a layer of HfO₂, less this stack's. The learned potential is poor for open 4f shells, so it melted Y in place of Dy, and only the DFT relaxation tells the two apart. There Dy is trivalent, with its 4f electrons held in the core, so their levels are left out of the gap. The blank's layer has as many cations as this one. What HSE06 adds to the blank is taken from a blank with eight. No cell was tested for whether bonds still join the silica to the hafnia.", "check_against_measurements": "At this dose the method failed its check. With La, Al and Y, mean shifts from the blank were 0.165 V off, where predicting no shift gives 0.166, though the three came out in the measured order. From the stack with no layer, which wasn't the check's zero, they were 0.05 V off. The measured values were interpolated or scaled from other doses, and the other elements and quantities are unchecked at this one. Measured with Dy alone, in other stacks: about −0.25 V from a 1 nm cap, of which an unknown share reached the interface (Van Elshocht et al., Journal of Vacuum Science and Technology B 27, 209, 2009). No measured shift was compared for Zr.", "limits": "There is no silicon channel, gate metal or fixed charge, and the layer was put at the interface by hand. The potentials have no explicit long-range electrostatics. PET-MAD's energies favour large dipoles more than r²SCAN's do, so it probably exaggerates differences between layers. The slab's free faces can set its gap. The melt's height is fixed by an assumed volume for each oxide, which the added thickness mostly repeats.", "note": "This is one small glass. Its step scatters from glass to glass by 0.6 to 1.2 V, depending on the layer, so only the mean of many is a prediction. A state's shares are as our DFT code divides it among the atoms, and another division would give other shares.", "caution": "Some of these results are doubtful; see the notes after them.", "zero_of_the_shifts": "The blank only adds HfO₂ to HfO₂, which should shift nothing, yet its vacuum step lies 0.21 ± 0.05 V from that of the stack with no layer, for an unknown cause. So the zero of these shifts is unsure by about that much, and those from the blank were mostly more negative than the measured ones. This layer's mean shift is negative from the blank and positive from the stack with no layer, so the calculation doesn't show which way it moves a threshold.", "threshold_shift_of_all_cells_V": {"mean": -0.064, "standard_error": 0.065, "cells": 128, "mean_from_the_stack_with_no_layer": 0.15}, "r2SCAN": {"vacuum_step_hafnia_less_silica_eV": -0.759, "slab_gap_eV": 3.998, "highest_filled_state_shares": {"O": 0.96, "Si": 0.0, "Hf": 0.04, "Dy": 0.0, "Zr": 0.0}, "lowest_empty_state_shares": {"O": 0.4, "Si": 0.0, "Hf": 0.59, "Dy": 0.0, "Zr": 0.01}, "threshold_shift_V": 0.067, "largest_force_left_eV_per_angstrom": 0.08, "dopants": {"Dy": {"effective_coordination_number": 4.99, "oxygen_bond_angstrom": 2.294, "share_of_its_oxygens_on_Si": 0.54, "share_of_its_oxygens_on_Hf": 0.62}, "Zr": {"effective_coordination_number": 5.67, "oxygen_bond_angstrom": 2.114, "share_of_its_oxygens_on_Si": 0.36, "share_of_its_oxygens_on_Hf": 0.79}}, "Si_O_Si_bridges": 43, "oxygens_on_one_Si": 10, "O_O_bonds": 0}, "structure_from_the_learned_potentials": {"cell_angstrom": [10.5, 10.5, 28.0], "elements": "O Si O O Si O O O O O O O Si Si O O Si Si O O Si O O O O O O Si Si O Si Si O Si Si Si O Si O O O Si Si O O O O O Si Si O O Si Si O O O O O O Si O O O O Si O O O O Si O O O O Hf O O Hf O O O O O O O Hf O O O O O O Hf O O O O Hf O O O Hf Hf O O Hf Hf O O O O O O O O Hf O Hf O Hf Hf O Hf O Hf O Hf O Hf Hf O Hf O O Hf O Hf Hf O O Hf O Hf O Dy O O Dy O O O Zr Zr O", "tags": "11101010001001110000010010011111101100010101111100010010000101001011001012222211221111222121212211221211112221111112122212222121211121212221121111111111111", "positions_angstrom": [[2.633, 3.254, 10.192], [2.511, 9.184, 12.051], [0.978, 9.686, 11.943], [10.174, 3.996, 5.278], [7.82, 3.855, 12.941], [6.128, 1.006, 5.756], [5.318, 1.448, 10.058], [4.032, 7.667, 8.38], [0.287, 7.834, 7.594], [8.171, 8.088, 7.944], [3.701, 10.404, 12.078], [9.475, 1.37, 5.67], [5.433, 10.312, 6.651], [3.455, 4.565, 9.585], [9.852, 8.759, 9.944], [9.031, 10.439, 11.911], [9.619, 8.668, 8.344], [2.504, 10.096, 6.912], [2.319, 4.42, 5.657], [2.261, 8.677, 6.11], [0.765, 8.012, 6.05], [6.894, 6.75, 10.029], [1.303, 0.606, 6.539], [10.314, 9.224, 5.439], [8.433, 5.897, 16.557], [5.412, 8.695, 6.333], [7.575, 3.194, 5.58], [1.817, 7.622, 14.62], [5.008, 0.171, 11.053], [2.204, 5.567, 10.017], [6.09, 5.79, 11.06], [7.831, 0.925, 11.526], [10.396, 4.112, 9.815], [4.936, 7.294, 7.076], [5.61, 6.782, 13.852], [1.347, 4.252, 10.555], [6.409, 2.52, 7.883], [6.594, 1.3, 8.944], [6.242, 6.45, 7.523], [4.867, 5.039, 10.259], [8.523, 5.543, 8.502], [9.975, 9.128, 11.543], [10.264, 0.127, 6.323], [7.886, 1.235, 9.909], [1.098, 4.142, 12.118], [3.09, 0.559, 15.464], [5.654, 6.826, 12.234], [6.405, 0.192, 11.928], [9.132, 2.937, 5.987], [0.816, 5.0, 5.911], [6.099, 10.469, 8.134], [2.698, 8.304, 10.692], [6.217, 2.586, 6.258], [9.75, 4.507, 8.376], [9.479, 7.89, 12.405], [9.269, 3.171, 7.591], [0.504, 5.069, 7.509], [4.152, 6.164, 6.199], [0.719, 6.55, 5.346], [4.841, 9.424, 10.043], [3.755, 4.588, 6.43], [4.466, 5.695, 14.19], [2.544, 9.824, 8.504], [3.454, 4.271, 7.993], [2.745, 8.278, 13.394], [7.463, 6.754, 8.516], [6.979, 3.576, 14.296], [8.097, 2.269, 12.451], [3.888, 0.28, 6.51], [4.923, 3.544, 5.931], [3.495, 8.802, 9.384], [9.679, 10.195, 7.786], [8.143, 2.778, 16.566], [2.73, 2.453, 20.702], [0.004, 2.444, 20.896], [4.134, 7.694, 21.192], [2.762, 0.696, 22.652], [8.014, 0.696, 22.653], [8.177, 2.452, 18.552], [10.255, 0.578, 16.38], [10.498, 5.941, 20.901], [8.008, 4.195, 22.667], [2.765, 7.519, 15.951], [4.405, 4.137, 19.126], [2.751, 5.22, 17.342], [0.387, 3.619, 16.342], [9.381, 4.191, 21.192], [2.758, 4.193, 22.662], [0.323, 0.689, 22.711], [7.627, 9.65, 17.707], [2.721, 5.938, 20.704], [6.864, 7.232, 18.412], [7.971, 5.939, 20.706], [5.366, 5.887, 18.61], [7.98, 2.455, 20.706], [0.004, 9.439, 20.893], [5.479, 5.901, 16.618], [0.49, 6.08, 18.017], [1.472, 2.444, 22.284], [8.01, 7.692, 22.657], [9.347, 7.842, 19.047], [5.569, 7.699, 22.722], [3.734, 4.654, 15.686], [9.712, 9.588, 17.698], [0.147, 2.085, 14.266], [7.077, 4.479, 18.334], [4.134, 4.195, 21.191], [6.722, 2.447, 22.289], [5.25, 9.444, 20.9], [6.469, 0.512, 15.017], [5.25, 9.296, 17.016], [0.513, 8.482, 14.825], [4.011, 7.399, 18.93], [6.404, 1.484, 18.435], [5.044, 3.324, 16.486], [0.319, 7.692, 22.716], [7.012, 4.475, 16.117], [5.574, 0.695, 22.714], [9.386, 7.69, 21.189], [5.567, 4.195, 22.72], [6.028, 9.985, 18.768], [4.14, 0.697, 21.188], [2.758, 7.692, 22.659], [6.718, 5.944, 22.292], [5.255, 2.448, 20.899], [4.361, 2.38, 18.223], [5.247, 5.947, 20.905], [1.452, 1.655, 15.818], [2.728, 9.442, 20.703], [2.182, 7.324, 17.852], [8.83, 6.021, 18.516], [9.622, 4.059, 18.996], [1.47, 9.439, 22.284], [2.48, 3.38, 14.827], [7.98, 9.442, 20.704], [1.095, 4.138, 17.992], [0.316, 4.191, 22.718], [9.391, 0.691, 21.186], [6.72, 9.444, 22.286], [4.247, 0.548, 19.056], [5.438, 8.254, 14.571], [1.466, 5.939, 22.288], [1.083, 8.907, 17.92], [4.812, 10.083, 15.211], [7.045, 4.648, 11.754], [8.542, 1.332, 14.982], [7.055, 6.423, 14.574], [2.407, 2.455, 17.601], [9.434, 7.055, 14.334], [8.709, 8.496, 15.926], [1.185, 6.073, 14.37], [9.308, 0.813, 18.956], [6.921, 7.907, 16.44], [0.659, 4.046, 13.979], [9.176, 4.608, 13.485]]}, "structure_after_r2SCAN": {"cell_angstrom": [10.5, 10.5, 28.0], "elements": "O Si O O Si O O O O O O O Si Si O O Si Si O O Si O O O O O O Si Si O Si Si O Si Si Si O Si O O O Si Si O O O O O Si Si O O Si Si O O O O O O Si O O O O Si O O O O Si O O O O Hf O O Hf O O O O O O O Hf O O O O O O Hf O O O O Hf O O O Hf Hf O O Hf Hf O O O O O O O O Hf O Hf O Hf Hf O Hf O Hf O Hf O Hf Hf O Hf O O Hf O Hf Hf O O Hf O Hf O Dy O O Dy O O O Zr Zr O", "tags": "11101010001001110000010010011111101100010101111100010010000101001011001012222211221111222121212211221211112221111112122212222121211121212221121111111111111", "positions_angstrom": [[2.589, 3.252, 10.188], [2.437, 9.203, 12.026], [0.918, 9.71, 11.893], [10.174, 3.996, 5.278], [7.612, 3.905, 12.849], [6.128, 1.006, 5.756], [5.315, 1.444, 10.064], [4.032, 7.667, 8.38], [0.287, 7.834, 7.594], [8.171, 8.088, 7.944], [3.695, 10.377, 12.119], [9.475, 1.37, 5.67], [5.433, 10.312, 6.651], [3.375, 4.571, 9.565], [9.833, 8.759, 9.938], [9.016, 10.493, 11.879], [9.619, 8.668, 8.344], [2.504, 10.096, 6.912], [2.319, 4.42, 5.657], [2.261, 8.677, 6.11], [0.765, 8.012, 6.05], [6.86, 6.792, 10.007], [1.303, 0.606, 6.539], [10.314, 9.224, 5.439], [7.953, 6.015, 16.419], [5.412, 8.695, 6.333], [7.575, 3.194, 5.58], [1.564, 7.633, 14.552], [5.002, 0.165, 11.058], [2.12, 5.558, 9.999], [5.962, 5.855, 10.973], [7.809, 0.947, 11.483], [10.356, 4.074, 9.806], [4.936, 7.294, 7.076], [5.29, 6.812, 13.692], [1.292, 4.232, 10.555], [6.409, 2.52, 7.883], [6.594, 1.3, 8.944], [6.242, 6.45, 7.523], [4.783, 5.086, 10.164], [8.523, 5.543, 8.502], [9.905, 9.151, 11.531], [10.264, 0.127, 6.323], [7.896, 1.244, 9.873], [1.001, 4.135, 12.098], [2.651, 0.597, 15.306], [5.427, 6.903, 12.082], [6.413, 0.163, 11.891], [9.132, 2.937, 5.987], [0.816, 5.0, 5.911], [6.099, 10.469, 8.134], [2.676, 8.307, 10.693], [6.217, 2.586, 6.258], [9.75, 4.507, 8.376], [9.346, 7.928, 12.37], [9.269, 3.171, 7.591], [0.504, 5.069, 7.509], [4.152, 6.164, 6.199], [0.719, 6.55, 5.346], [4.811, 9.431, 10.047], [3.755, 4.588, 6.43], [4.097, 5.766, 13.969], [2.544, 9.824, 8.504], [3.454, 4.271, 7.993], [2.578, 8.359, 13.42], [7.463, 6.754, 8.516], [6.75, 3.542, 14.164], [7.957, 2.326, 12.362], [3.888, 0.28, 6.51], [4.923, 3.544, 5.931], [3.48, 8.796, 9.381], [9.679, 10.195, 7.786], [7.658, 2.906, 16.438], [2.155, 2.573, 20.51], [-0.57, 2.565, 20.705], [3.56, 7.814, 21.0], [2.188, 0.816, 22.461], [7.439, 0.817, 22.462], [7.611, 2.554, 18.393], [9.773, 0.673, 16.245], [9.923, 6.061, 20.709], [7.433, 4.316, 22.476], [2.478, 7.489, 15.896], [3.906, 4.234, 18.938], [2.23, 5.304, 17.268], [-0.108, 3.758, 16.146], [8.806, 4.312, 21.001], [2.184, 4.313, 22.471], [-0.251, 0.81, 22.52], [7.095, 9.756, 17.487], [2.147, 6.059, 20.513], [6.339, 7.367, 18.256], [7.397, 6.059, 20.515], [4.874, 5.998, 18.435], [7.406, 2.575, 20.515], [-0.57, 9.56, 20.702], [4.988, 6.065, 16.441], [-0.03, 6.161, 17.882], [0.897, 2.564, 22.093], [7.436, 7.812, 22.466], [8.819, 7.961, 18.861], [4.995, 7.819, 22.53], [3.198, 4.936, 15.528], [9.197, 9.68, 17.546], [-0.225, 2.132, 14.141], [6.555, 4.616, 18.152], [3.56, 4.316, 21.0], [6.148, 2.567, 22.097], [4.676, 9.564, 20.709], [5.984, 0.59, 14.834], [4.74, 9.388, 16.771], [0.24, 8.455, 14.752], [3.513, 7.538, 18.781], [5.855, 1.579, 18.184], [4.537, 3.543, 16.294], [-0.255, 7.813, 22.525], [6.509, 4.593, 15.933], [4.999, 0.816, 22.523], [8.811, 7.81, 20.998], [4.992, 4.316, 22.529], [5.434, 10.063, 18.537], [3.565, 0.817, 20.997], [2.184, 7.812, 22.468], [6.143, 6.065, 22.101], [4.681, 2.568, 20.708], [3.864, 2.51, 17.989], [4.673, 6.067, 20.714], [1.025, 1.672, 15.713], [2.154, 9.563, 20.512], [1.675, 7.391, 17.766], [8.325, 6.122, 18.356], [9.086, 4.147, 18.817], [0.896, 9.56, 22.093], [2.107, 3.427, 14.811], [7.406, 9.563, 20.513], [0.559, 4.209, 17.83], [-0.258, 4.311, 22.527], [8.816, 0.812, 20.995], [6.146, 9.564, 22.095], [3.715, 0.667, 18.851], [5.189, 8.288, 14.414], [0.892, 6.06, 22.097], [0.576, 8.966, 17.714], [4.357, 10.124, 14.927], [6.858, 4.681, 11.659], [8.058, 1.482, 14.877], [6.684, 6.328, 14.4], [1.867, 2.518, 17.475], [9.125, 7.084, 14.295], [8.315, 8.575, 15.776], [1.034, 6.067, 14.301], [8.743, 0.927, 18.776], [6.482, 8.04, 16.29], [0.346, 4.051, 13.908], [8.92, 4.725, 13.372]]}, "notes_on_the_results": {"known_limit": "Where our DFT code holds a lanthanide's 4f shell in the core, it uses pslibrary's PAW files with an added f projector. That projector was set by agreement with VASP, so a repeat in VASP isn't wholly independent. "}, "run_times": ["melt and quench of 2 cells with the learned potential PET-MAD, 64 runs (155 atoms): 1,913 to 5,503 s each on 4 vCPUs (AMD EPYC, Intel Xeon).", "r²SCAN relaxation in our DFT code, 128 runs (155 atoms): 96 to 713 s each on 16 vCPUs (AMD EPYC, Intel Xeon).", "HSE06 single point in our DFT code, 4 runs (155 atoms): 552 to 812 s each on 16 vCPUs (AMD EPYC)."]}